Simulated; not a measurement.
{"formula": "LaMg2NbN4", "space_group": "Pmn2_1", "property": "point defect", "of": {"defect": "Ti on Nb's site"}, "method": {"name": "HSE06 supercell at one k-point, with the atoms held where r²SCAN left them after a search in PBEsol, and corrected for its size", "program": "VASP 6.6.1, with our DFT code for the band gap and the permittivities, and pydefect 0.10.1 for the correction"}, "notes": ["Charges from +3 to −1 were calculated, in a supercell of 64 atoms whose images lie 10.9 Å apart. There, at one mean-value k-point, away from Γ, VASP relaxed 19 defect structures with PBEsol, and then, with r²SCAN, the best at each charge that the defect held. A relaxation stops, often at its first step in the second functional, once it is predicted to gain under 4 meV more in the first or 8 meV in the second, and that gain is counted. One that runs out of steps may have up to 50 meV left. The size correction (after Kumagai and Oba) uses a static permittivity of 11.6 to 15.5 by axis.", "Where Ti has a partly filled d or f shell, its levels are less sure, since its structures and spins come from semilocal functionals, and a hybrid too can misplace such a shell. Much of the conduction-band bottom lies on La, whose 4f levels r²SCAN misplaces, so the defect's levels are less sure than usual.", "This Ti has no valence electron left to give once the defect's charge is −1, so at +3 the further holes are on the host's atoms. Only the nearest neighbours are listed, so longer bonds may be left out.", "The remaining notes are on the crystal's structure and ground state.", "The gap in r²SCAN is typically 20 to 30% too narrow, by our tests."], "caution": "Some of these results are doubtful; see the notes after them.", "structure": {"cell": {"a": 7.4, "b": 5.938, "c": 5.465}, "sites": [["La", "2a", 0, 0.1776, 0], ["Mg", "4b", 0.2493, 0.3316, 0.4846], ["Nb", "2a", 0, 0.8056, 0.4797], ["N", "2a", 0, 0.1352, 0.5322], ["N", "2a", 0, 0.786, 0.1245], ["N", "4b", 0.2162, 0.6608, 0.6055]], "relaxed_in": "r²SCAN", "starting_structure": "a calculated one from the Alexandria database"}, "values": {"host_band_gap_eV": 3.5, "stable_charges": null, "transition_levels": [{"charges": "+3/+2", "above_valence_band_eV": 0.37, "below_conduction_band_eV": 3.14}, {"charges": "+2/0", "above_valence_band_eV": null, "below_conduction_band_eV": null}, {"charges": "0/-1", "above_valence_band_eV": 0.69, "below_conduction_band_eV": 2.81}]}, "ground_state": {"method": "r²SCAN", "program": "our DFT code", "energy_above_hull_meV_per_atom": 10, "magnetic_order": "none"}, "notes_on_the_results": {"notes": ["VASP then ran HSE06 on seven of the defect's structures and on the perfect cell, with the atoms held. Those are the states that were stable in r²SCAN or might become so, with any other spin that lay lowest in PBEsol but that neither of the two could hold, and the hybrid hasn't tested any other charge. The valence-band top is the perfect cell's highest level, moved by r²SCAN's step from its k-point to the true top, and the gap of 3.5 eV is HSE06's by our DFT code.", "The study in r²SCAN has these doubts. The closed shell at a charge of +1 came out unstable beside a stable open one, from whose structure it wasn't started. So a lower form or spin of it may have been missed, and its energy and levels aren't settled. The hybrid ran only on its structures, so a level beside a charge of +1 isn't settled here either.", "As the Fermi level rises through the gap, the defect's charge seems to go from +3 to +2, then 0, then −1. (+3/+2) lies 0.37 eV above the valence-band top and 3.14 eV below the conduction-band bottom. (+2/0) isn't settled, and came out 0.61 eV above the valence-band top and 2.90 eV below the conduction-band bottom. It takes more than one electron at once (negative U), and there the charge +1 lies 0.57 eV higher. (0/−1) lies 0.69 eV above the valence-band top and 2.81 eV below the conduction-band bottom.", "Counting from the valence-band top, the study from r²SCAN's energies, in the same gap, has (+3/+2) at 0.37 eV; (+2/0) at 0.46 eV; (0/−1) at 0.87 eV. Not all of that study's levels are settled.", "At a charge of −1, it has 4 N at 1.93 to 1.97 Å, where Nb had 4 N at 1.94 to 1.98 Å. At a charge of 0, with one unpaired electron and 61% of the atoms' spin on two N, it has 4 N at 1.90 to 1.95 Å, where Nb had 4 N at 1.94 to 1.98 Å. At a charge of +2, with one unpaired electron and 77% of the atoms' spin on two N, it has 4 N at 1.83 to 2.04 Å, where Nb had 4 N at 1.94 to 1.98 Å, and lies 0.9 Å off the site, and one N atom has moved 1.7 Å off its site, and two N have formed a bond of 1.41 Å. At a charge of +3, it has 4 N at 1.83 to 2.07 Å, where Nb had 4 N at 1.94 to 1.98 Å, and lies 0.8 Å off the site, and one N atom has moved 1.3 Å off its site, and two N have formed a bond of 1.26 Å.", "At a charge of +2, HSE06 leaves a force of 0.9 eV/Å, net of any in the perfect cell, on an atom, so that state might gain up to some tenths of an eV by relaxing.", "HSE06 often makes so wide a gap too narrow, by a few tenths of an eV or, in the widest, by over 2 eV, so levels may lie further from one edge or both than is given, and one just inside the true gap may be missed."], "on_the_method": {"known_error": "Only two deep acceptors' levels were checked, which were 0.06 and 0.13 eV deeper than measured."}}, "run_times": {"this_property": ["Our DFT code, r²SCAN single point (16 atoms, 36 k-points): 10 s on 4 vCPUs (AMD EPYC).", "Our DFT code, HSE06 single point with band energies (16 atoms, 54 k-points, bands at 2 k-points): 1.7 min on 16 vCPUs (Intel Xeon).", "Our DFT code, r²SCAN single point with band energies (16 atoms, 72 k-points, bands at 4 k-points): 28 s on 4 vCPUs (Intel Xeon).", "Our DFT code, r²SCAN DFPT Γ-point phonons, permittivity and Born charges with their ground state (16 atoms, 36 k-points, further k-points of its own for the field's response): 41 s on 16 vCPUs (Intel Xeon).", "pydefect, finite-size charge corrections, 32 runs: 2 to 4 s each on 4 vCPUs, summing to 84 s.", "Its runs, timed or not, include those on the perfect crystal, and the semilocal search for the defect's structures."]}}